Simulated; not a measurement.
{"formula": "Y2PdAu3Ge4", "space_group": "P-4m2", "property": "Mössbauer parameters", "of": {"nucleus": "197Au"}, "method": {"name": "r²SCAN", "program": "dft", "known_error": "Those of linear gold(I) were 11 to 38% too small, and those of square-planar gold(III) up to 1.9 mm/s off, most of all where the measured one is near zero."}, "notes": ["Spin–orbit coupling is left out, which can move the gradients at and beside Au. In our tests it moved some heavy elements' by next to nothing, and Bi's in Bi₂Se₃ by over half.", "The line was fitted to shifts from −1.47 to +2.45 mm/s, so one outside that range may be further off."], "values": {"sites": {"Au1": {"isomer_shift_mm_per_s": null, "quadrupole_splitting_mm_per_s": -0.72, "Vzz_1e21_V_per_m2": -6.76, "asymmetry": 0, "Vzz_axis": "along c"}, "Au2": {"isomer_shift_mm_per_s": null, "quadrupole_splitting_mm_per_s": -1.38, "Vzz_1e21_V_per_m2": -13.0, "asymmetry": 0.02, "Vzz_axis": "along c (towards a neighbouring Ge)"}}}, "structure": {"cell": {"a": 4.2, "c": 11.084}, "sites": [["Y", "2g", 0, 0.5, 0.2301], ["Pd", "1a", 0, 0, 0], ["Au", "1b", 0.5, 0.5, 0], ["Au", "2g", 0, 0.5, 0.6453], ["Ge", "1c", 0.5, 0.5, 0.5], ["Ge", "1d", 0, 0, 0.5], ["Ge", "2g", 0, 0.5, 0.8679]], "relaxed_in": "r²SCAN", "starting_structure": "a calculated one from the Alexandria database"}, "ground_state": {"method": "r²SCAN", "program": "dft", "energy_above_hull_meV_per_atom": 80, "magnetic_order": "none"}, "notes_on_the_results": {"notes": ["The parameters are for atoms at rest. Velocities are for the γ ray of 77.3 keV. The splitting has the sign of eQVzz, for the ground level's tabulated quadrupole moment Q of +547 mb (Stone, IAEA, INDC(NDS)-0833, 2021). A site's number counts its element's sites in the structure's order.", "At Au1 the isomer shift comes out as +2.06 mm/s.", "At Au2 the isomer shift comes out as +3.50 mm/s.", "By Löwdin's projections in the DFT code, Au1's d orbitals hold 9.57 electrons, and dxy + dx²−y² − (dxz + dyz)/2 − dz² is +0.04, with z along the axis of Vzz; Au2's d orbitals hold 9.53 electrons, and dxy + dx²−y² − (dxz + dyz)/2 − dz² is +0.04, with z along the axis of Vzz. These counts move charge from anions to cations, so they compare only between sites with like neighbours, and to about 0.03 electron. A positive imbalance makes Vzz more positive, but uneven p orbitals, which aren't counted, often outweigh it.", "The isomer shift is against a source in Pt, from the density at the nucleus by a straight line that is fitted to the measured shifts of 12 sites. It misses those by nearly a fifth of their range, so the shift isn't given as a value."]}, "run_times": {"this_property": ["r²SCAN single point with electric field gradients (10 atoms, 1,960 k-points): 2.2 min on 4 vCPUs (Intel Xeon).", "r²SCAN single point with electric field gradients on a coarser k-mesh as a check (10 atoms, 968 k-points): 50 s on 4 vCPUs (Intel Xeon).", "r²SCAN single point (10 atoms, 432 k-points): 37 s on 4 vCPUs (AMD EPYC).", "Together these used 15 vCPU-minutes."]}}